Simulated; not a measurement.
{"formula": "SrZnF4", "space_group": "I4_1/a", "property": "effective masses", "method": {"name": "r²SCAN without spin–orbit coupling or phonons, as the bare bands' conductivity masses, averaged over each edge's carriers at 300 K", "program": "The DFT code and BoltzTraP2 26.3.1"}, "notes": ["A carrier's mass is the harmonic mean over directions.", "The distance to the next band is the least at one k-point, among the states within 0.1 eV of the edge.", "A density-of-states mass gives the effective density of states at 300 K, and can lie under the conductivity mass where a band isn't parabolic.", "The remaining notes are on the crystal's structure and ground state.", "The gap of a halide in r²SCAN is typically 25 to 35% too narrow, by our tests."], "caution": "Some of these results are doubtful; see the notes after them.", "values": {"electron_mass_mₑ": 0.57, "electron_masses_by_direction_mₑ": {"in the ab plane": 0.57, "along c": 0.58}, "electron_density_of_states_mass_mₑ": 0.56, "effective_density_of_conduction_states_at_300_K_per_cm3": 1.1e+19, "conduction_bottom_at": "Γ", "distance_to_the_next_conduction_band_eV": 3.15, "hole_mass_mₑ": 11, "hole_masses_by_direction_mₑ": {"in the ab plane": 12, "along c": 9.1}, "hole_density_of_states_mass_mₑ": 9.3, "effective_density_of_valence_states_at_300_K_per_cm3": 7.2e+20, "valence_top_at": "Γ", "distance_to_the_next_valence_band_eV": 0.0}, "structure": {"origin_choice": 2, "cell": {"a": 5.444, "c": 11.636}, "sites": [["Sr", "4a", 0, 0.25, 0.125], ["Zn", "4b", 0, 0.25, 0.625], ["F", "16f", 0.1643, -0.0033, 0.7103]], "relaxed_in": "r²SCAN", "starting_structure": "a measured one from the Crystallography Open Database"}, "ground_state": {"method": "r²SCAN", "program": "dft", "energy_above_hull_meV_per_atom": 17, "magnetic_order": "none"}, "notes_on_the_results": {"on_the_method": {"known_error": "We have no test on bands as narrow as its holes', whose masses depend strongly on the functional, and whose real carriers often hop as small polarons, while in our tests the electrons' masses of 12 semiconductors were 8% off HSE06's."}}, "run_times": {"this_property": ["r²SCAN single point with band energies, 2 runs (12 atoms, 75 k-points): 6 s (bands at 49 k-points) and 8 s (bands at 73 k-points) on 4 vCPUs (AMD EPYC).", "r²SCAN single point with band energies, 3 runs (12 atoms, 75 k-points): from 7 s to 15 s (both of those: bands at 320 k-points) on 16 vCPUs, summing to 32 s.", "BoltzTraP2, band interpolation and Boltzmann transport (12 atoms, 7 bands, 253 irreducible k-points): 5 s on 4 vCPUs (AMD EPYC).", "Together these used 9.8 vCPU-minutes."]}}